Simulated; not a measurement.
{"formula": "TlNb(AsO4)2", "space_group": "P-3m1", "property": "refractive index and optical absorption", "method": {"name": "r²SCAN by independent particles, moved to HSE06's gap, without excitons, local fields, phonons or spin–orbit coupling", "program": "dft", "known_error": "In our tests on 54 crystals with direct gaps over 1.2 eV, it missed the refractive index measured below the gap by 3% on average, while Abbe numbers were about a quarter too high, and absorption near the edge was often only half the measured."}, "notes": ["If p, d or f levels of Tl form a band edge, spin–orbit coupling mixes them, which can brighten a weak or forbidden transition, though not one that parity forbids, and can shrink the spread between polarisations.", "The onsets share the error of HSE06's gap. In our tests on 25 oxides of early transition metals to which it gave 2 to 4 eV, HSE06 missed the measured gap, mostly an edge of absorption, by 0.4 eV on average, and was usually too wide.", "The remaining notes are on the crystal's structure and ground state.", "In a wide-gap oxide of Ti, V, Nb, Ta, Mo or W, the gap in r²SCAN is typically 0 to 15% below the measured edge of absorption, by our tests."], "values": {"refractive_index_at_long_wavelengths": 1.88, "electronic_permittivity": 3.53, "refractive_index_at_589_nm": 1.93, "refractive_index_at_589_nm_by_polarisation": {"across c": 1.92, "along c": 1.95}, "birefringence_at_long_wavelengths": 0.038, "birefringence_at_589_nm": 0.037, "abbe_number": 24, "onset_of_direct_absorption_at_1_per_μm_eV": 4.18, "onset_above_band_gap_eV": 0.33, "onset_of_direct_absorption_at_10_per_μm_eV": 4.93, "direct_absorption_at_589_nm_per_μm": 0, "efficiency_of_an_ideal_solar_cell_0.5_μm_thick_by_direct_absorption_percent": 0.0}, "structure": {"cell": {"a": 5.431, "c": 7.982}, "sites": [["Tl", "1a", 0, 0, 0], ["Nb", "1b", 0, 0, 0.5], ["As", "2d", "1/3", "2/3", 0.2698], ["O", "2d", "1/3", "2/3", 0.0663], ["O", "6i", 0.1675, 0.8325, 0.3547]], "relaxed_in": "r²SCAN", "starting_structure": "a calculated one from the Alexandria database"}, "ground_state": {"method": "r²SCAN", "program": "dft", "energy_above_hull_meV_per_atom": 38, "magnetic_order": "none"}, "notes_on_the_results": {"notes": ["Every transition is moved up by 0.86 eV, which makes the least direct gap 4.14 eV, as in HSE06. The band gap in HSE06 is 3.85 eV, and without phonons nothing is absorbed between the two.", "The transition across r²SCAN's least direct gap, at L, is weak: its Kane energy 2|p|²/m is 0.09 eV, as a mean over polarisations (0.01 across c and 0.25 along c). The first transition at that point whose mean Kane energy is 1 eV or more lies 1.00 eV higher.", "Some polarisation reaches 1 per μm at 4.14 eV, and at 4.31 eV all of them do, a spread of 0.17 eV. By axis, it is first reached at 4.31 eV across c and 4.14 eV along c.", "Up to 11 eV, the mean ε₂, smoothed by 0.1 eV, has 6 peaks, of which the lowest in energy and the most prominent are 5.1 at 5.6 eV, 4.0 at 7.5 eV, 3.7 at 8.0 eV and 3.1 at 10.7 eV."]}, "run_times": {"this_property": ["HSE06 single point with band energies (12 atoms, 36 k-points, bands at 3 k-points): 20 s on 16 vCPUs (Intel Xeon).", "r²SCAN single point with independent-particle optics (12 atoms, 100 k-points, 99 bands, k·p interpolation between the k-points): 61 s on 4 vCPUs (Intel Xeon).", "r²SCAN single point with independent-particle optics (12 atoms, 100 k-points, 1 k-point for the optics, 26 empty bands): 24 s on 4 vCPUs (Intel Xeon).", "Together these used 11 vCPU-minutes."]}}